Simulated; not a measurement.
{"formula": "Bi6FeNb3O18", "space_group": "P1", "property": "dielectric response", "method": {"name": "r²SCAN+U (U = 2.5 eV on Fe) finite displacements for the vibrations and the Born charges, by forces and Berry phases, and HSE06 perturbation theory for the electronic permittivity, at 0 K, in its magnetic order", "program": "dft", "known_error": "In our tests of this method on magnetic insulators in which HSE06 gave a value, most of them with a U, the electronic permittivity was typically 5% from the measured one (12 crystals, whose mean errors reached 10%), and the static one typically 7% (15, many measured at room temperature, whose mean errors reached 21%)."}, "notes": ["Perturbation theory here doesn't take r²SCAN with spin, so the electronic permittivity is HSE06's, on the same structure.", "r²SCAN can greatly overstate the polar distortion of a salt of Pb or Bi, and the frequencies and the static permittivity may then be well off.", "The indices and the reflectance, at normal incidence, hold well below the gap and above the vibrations, and the polarisability is by Clausius and Mossotti's relation. A single permittivity is a mean over directions, and the single index and the reflectance follow from the mean electronic permittivity. The principal indices are listed lowest first, and the birefringence is their spread.", "Tensors have x along a and y in the plane of a and b, and a Born tensor is that of the atom at its site's listed position, with a row for each direction of the field. An element's sites are numbered in the structure's order.", "The listed frequencies are harmonic, at Γ and transverse, with each degenerate set given once. Stability away from Γ wasn't calculated.", "The static permittivity is for a cell that keeps its shape, so it leaves out any part from a piezoelectric strain.", "The values leave out spin–orbit coupling.", "The remaining notes are on the crystal's structure and ground state.", "In our tests on oxides, the gap in r²SCAN with a U missed measured ones by 0.5 eV on average, and was about as often too wide as too narrow.", "r²SCAN+U can choose the wrong magnetic order, or give one to a crystal that really has none."], "structure": {"cell": {"a": 5.44, "b": 5.501, "c": 13.093, "alpha": 90.2, "beta": 101.65, "gamma": 90.24}, "sites": [["Bi", "1a", 0, 0, 0], ["Bi", "1a", 0.0399, 0.5111, 0.1948], ["Bi", "1a", 0.2661, 0.509, 0.6153], ["Bi", "1a", 0.4432, 0.4691, -0.0043], ["Bi", "1a", 0.5887, 0.99, 0.1997], ["Bi", "1a", 0.7448, 1.0124, 0.6157], ["Fe", "1a", 0.3341, 0.0652, 0.7767], ["Nb", "1a", 0.1676, 0.0591, 0.4279], ["Nb", "1a", 0.6678, 0.561, 0.4285], ["Nb", "1a", 0.8417, 0.5696, 0.7793], ["O", "1a", 0.026, 0.305, 0.7303], ["O", "1a", 0.0282, 0.0651, 0.2878], ["O", "1a", 0.0944, 0.7959, 0.7327], ["O", "1a", 0.247, 0.2742, 0.1003], ["O", "1a", 0.2697, 0.7697, 0.1008], ["O", "1a", 0.329, 0.1111, 0.5989], ["O", "1a", 0.3455, 0.0947, 0.921], ["O", "1a", 0.3699, 0.3777, 0.4253], ["O", "1a", 0.4648, 0.8795, 0.4281], ["O", "1a", 0.5278, 0.3925, 0.7676], ["O", "1a", 0.6435, 0.8851, 0.7673], ["O", "1a", 0.6665, 0.5897, 0.2877], ["O", "1a", 0.6707, 0.6074, 0.5977], ["O", "1a", 0.7505, 0.2745, 0.1006], ["O", "1a", 0.7781, 0.7738, 0.1031], ["O", "1a", 0.9064, 0.3067, 0.468], ["O", "1a", 0.968, 0.5627, 0.9194], ["O", "1a", 0.9698, 0.8057, 0.4714]], "relaxed_in": "r²SCAN+U (U = 2.5 eV on Fe)", "starting_structure": "a calculated one from the Materials Project"}, "values": {"static_permittivity": 60.1, "electronic_permittivity": 5.54, "ionic_permittivity": 54.5, "refractive_index": 2.35, "principal_refractive_indices": [2.317, 2.348, 2.393], "birefringence": 0.075, "reflectance_below_the_gap": 0.163, "electronic_polarisability_Å3_per_formula_unit": 55.1, "static_permittivity_tensor": [[70.7, 6.1, 1.4], [6.1, 48.4, -6.8], [1.4, -6.8, 61.1]], "electronic_permittivity_tensor": [[5.72, 0.03, -0.02], [0.03, 5.51, -0.03], [-0.02, -0.03, 5.37]], "born_charges_e": [{"site": "Bi1", "mean": 4.53, "tensor": [[4.68, 0.4, -0.59], [0.58, 4.64, -0.23], [-0.79, 0.16, 4.27]]}, {"site": "Bi2", "mean": 4.51, "tensor": [[4.76, -0.12, -0.47], [-0.22, 4.74, 0], [-0.88, -0.14, 4.03]]}, {"site": "Bi3", "mean": 4.79, "tensor": [[5.39, -0.5, -0.16], [-0.13, 4.57, 0.03], [-0.16, 0.07, 4.4]]}, {"site": "Bi4", "mean": 4.51, "tensor": [[4.46, -0.02, 0.48], [-0.17, 4.69, 0.29], [0.74, 0.58, 4.38]]}, {"site": "Bi5", "mean": 4.69, "tensor": [[4.88, 0.29, 0.43], [0.31, 4.7, -0.17], [1.0, -0.62, 4.49]]}, {"site": "Bi6", "mean": 4.7, "tensor": [[4.67, 0.22, 0.36], [0.07, 4.99, -0.29], [0.17, 0.05, 4.44]]}, {"site": "Fe", "mean": 4.23, "tensor": [[4.38, 0.29, -0.26], [-0.21, 4.12, 0.21], [-0.37, 0.36, 4.2]]}, {"site": "Nb1", "mean": 7.24, "tensor": [[7.98, 0.74, 0.28], [-0.26, 7.09, 0.04], [0.37, -0.71, 6.67]]}, {"site": "Nb2", "mean": 7.3, "tensor": [[7.99, -0.63, -0.3], [0.44, 7.12, -0.31], [-0.26, -0.88, 6.78]]}, {"site": "Nb3", "mean": 6.38, "tensor": [[6.87, -0.26, 0.36], [0.02, 6.4, -0.19], [0.21, 0.19, 5.87]]}, {"site": "O1", "mean": -2.99, "tensor": [[-3.34, 0.69, 0.62], [0.73, -3.67, -0.77], [0.43, -0.65, -1.96]]}, {"site": "O2", "mean": -2.91, "tensor": [[-2.26, -0.22, -1.23], [-0.28, -1.86, 0.03], [-1.34, 0.37, -4.61]]}, {"site": "O3", "mean": -2.98, "tensor": [[-3.59, -0.71, 0.09], [-0.68, -3.41, -0.04], [0.13, -0.14, -1.95]]}, {"site": "O4", "mean": -2.79, "tensor": [[-2.87, 0.2, 0.5], [-0.03, -2.9, -0.4], [0.21, -0.25, -2.61]]}, {"site": "O5", "mean": -2.85, "tensor": [[-2.93, -0.46, -0.41], [0.11, -3.01, 0.09], [-0.28, -0.15, -2.6]]}, {"site": "O6", "mean": -2.95, "tensor": [[-2.89, 0.63, -0.31], [0.93, -3.01, -0.16], [-0.31, -0.24, -2.96]]}, {"site": "O7", "mean": -2.73, "tensor": [[-2.3, -0.46, 0.75], [-0.55, -2.42, -0.43], [0.85, -0.73, -3.46]]}, {"site": "O8", "mean": -3.14, "tensor": [[-4.19, -2.2, 0.18], [-2.26, -3.51, -0.16], [0.37, 0.06, -1.73]]}, {"site": "O9", "mean": -3.1, "tensor": [[-4.2, 2.16, -0.15], [2.13, -3.33, -0.18], [-0.44, 0.07, -1.76]]}, {"site": "O10", "mean": -2.87, "tensor": [[-3.85, -1.24, -0.63], [-1.35, -2.53, 0.18], [-0.6, 0.17, -2.23]]}, {"site": "O11", "mean": -2.83, "tensor": [[-3.09, 1.26, 0.2], [1.26, -3.19, 0.58], [0.52, 0.35, -2.2]]}, {"site": "O12", "mean": -2.95, "tensor": [[-2.08, 0.06, 1.19], [0.13, -2.09, 0.63], [1.07, 0.97, -4.67]]}, {"site": "O13", "mean": -3.01, "tensor": [[-2.87, -0.49, 0.14], [-0.76, -2.91, -0.04], [0.3, -0.23, -3.26]]}, {"site": "O14", "mean": -2.81, "tensor": [[-2.99, 0.16, -0.57], [-0.38, -2.88, 0.21], [-0.21, 0.39, -2.57]]}, {"site": "O15", "mean": -2.81, "tensor": [[-2.95, 0.07, 0.5], [0.3, -2.97, 0.24], [0.31, 0.19, -2.5]]}, {"site": "O16", "mean": -3.22, "tensor": [[-3.86, 1.86, -0.49], [1.79, -3.79, 0.39], [-0.49, 0.54, -2.01]]}, {"site": "O17", "mean": -2.75, "tensor": [[-1.93, 0.1, -0.97], [0.22, -1.9, 0.03], [-1.0, -0.33, -4.43]]}, {"site": "O18", "mean": -3.19, "tensor": [[-3.87, -1.83, 0.47], [-1.73, -3.68, 0.4], [0.44, 0.55, -2.02]]}], "infrared_active_frequencies_cm-1": [38, 42, 49, 56, 66, 68, 75, 79, 81, 90, 91, 98, 101, 108, 115, 119, 124, 131, 141, 147, 149, 154, 166, 167, 173, 186, 189, 190, 198, 208, 217, 218, 224, 228, 233, 235, 245, 249, 261, 261, 283, 287, 297, 301, 307, 318, 325, 328, 337, 341, 348, 353, 358, 366, 372, 380, 386, 398, 410, 415, 423, 438, 455, 459, 467, 488, 502, 527, 534, 541, 553, 557, 563, 580, 598, 625, 665, 719, 778, 818, 875], "permittivity_that_each_adds": [4.36, 1.12, 1.95, 11.2, 3.17, 0.69, 0.26, 1.27, 0.85, 0.99, 0.97, 1.26, 0.53, 0.25, 0.89, 1.54, 1.05, 0.08, 0.55, 0.26, 1.59, 0.27, 0.49, 0.29, 0.37, 0.82, 0.15, 1.52, 0.39, 1.5, 2.88, 1.3, 0.28, 0.38, 1.22, 0.75, 0.49, 0.1, 0.63, 0.12, 0.67, 0.25, 0.51, 0.02, 0.18, 0.03, 0.05, 0.21, 0.03, 0.17, 0.7, 0.76, 0.1, 0.07, 0.15, 0.03, 0.04, 0.14, 0.0, 0.01, 0.07, 0.12, 0.01, 0.0, 0.11, 0.01, 0.02, 0.02, 0.06, 0.25, 0.08, 0.19, 0.21, 0.2, 0.01, 0.0, 0.03, 0.12, 0.08, 0.0, 0.0], "other_optical_frequencies_cm-1": [], "highest_polar_longitudinal_frequency_cm-1": 875}, "ground_state": {"method": "r²SCAN+U", "program": "dft", "energy_above_hull_meV_per_atom": 0, "magnetic_order": "antiferromagnetic"}, "notes_on_the_results": {"notes": ["Of the 54.5 that the ions add to the mean permittivity, 11.2 comes from the vibration at 56 cm⁻¹ (kinetic energy 71% Bi and 21% O). The lowest vibration that adds 0.1 or more is at 38 cm⁻¹ (79% Bi), and adds 4.36. The polar vibrations' mean frequency, weighted by what each adds and taken over inverse squares, is 72 cm⁻¹.", "The lowest optical vibration's kinetic energy is 79% Bi, and the highest one's 99% O.", "For comparison, the crystal was relaxed again and calculated wholly in PBEsol, with a U of 3.5 eV on Fe. Its volume there is 1.5% smaller. Its gap on the k-mesh is then 2.18 eV. That gives a mean electronic permittivity of 6.70 and a static one of 56.5, with the lowest vibration at 40 cm⁻¹. That relaxation, and any run in PBEsol with phonons or Berry phases, count in this record's times, but not in its values."]}, "run_times": {"this_property": ["r²SCAN+U finite-difference Γ-point phonons with their ground state (56 atoms, 24 k-points, spin-polarised): 2.3 h on 16 vCPUs (AMD EPYC).", "r²SCAN+U single point with Berry-phase polarisation, 169 runs (56 atoms, 54 k-points, spin-polarised): 77 s to 11 min each on 16 vCPUs, summing to 6.1 h.", "HSE06 single point (56 atoms, 8 k-points, spin-polarised): 5.2 min on 16 vCPUs (Intel Xeon).", "HSE06 DFPT permittivity and Born charges with their ground state (56 atoms, 8 k-points, further k-points of its own for the field's response, spin-polarised): 28 min on 32 vCPUs (AMD EPYC).", "PBEsol+U single point, 2 runs (56 atoms, spin-polarised): 36 s (16 k-points) and 2.2 min (60 k-points) on 16 vCPUs (Intel Xeon).", "PBEsol+U relaxation (56 atoms, 16 k-points, spin-polarised, 9 steps): 2.2 min on 16 vCPUs (Intel Xeon).", "PBEsol+U single point with band energies, 4 runs (56 atoms, 60 k-points, spin-polarised): from 79 s (bands at 15 k-points) to 10 min (bands at 60 k-points) on 16 vCPUs, summing to 16 min.", "PBEsol+U DFPT Γ-point phonons, permittivity and Born charges with their ground state (56 atoms, 24 k-points, further k-points of its own for the field's response, spin-polarised): 58 min on 16 vCPUs (AMD EPYC).", "Together these used 172 vCPU-hours."]}}